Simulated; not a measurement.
{"formula": "MnAuF6", "space_group": "C2/c", "property": "altermagnetism and spin splitting", "method": {"name": "r²SCAN+U (U = 1.7 eV on Mn)", "program": "dft", "known_error": "Its classing of a given order agreed with a second analysis for all 137 antiferromagnets in our tests, so it is as sure as the calculated order and structure."}, "notes": ["These values belong to the calculated collinear order, which may well not be the real one, and another order would have others.", "In the calculated order, spins are parallel out to 3.79 Å, and opposed in all of the Au–Mn pairs at 4.12 Å and in none of the Au–Au pairs at 4.92 Å. The real crystal's pattern can be another.", "The values leave out spin–orbit coupling.", "The remaining notes are on the crystal's structure and ground state.", "r²SCAN+U can choose the wrong magnetic order, or give one to a crystal that really has none."], "caution": "The crystal's structure or ground state is in some doubt; see the notes after the results.", "values": {"is_altermagnet": false, "largest_spin_moment_within_a_sphere_μB": 2.58}, "structure": {"cell": {"a": 4.946, "b": 8.89, "c": 9.842, "beta": 94.26}, "sites": [["Mn", "4e", 0, 0.3713, 0.25], ["Au", "4a", 0, 0, 0], ["F", "8f", 0.168, 0.2365, 0.3559], ["F", "8f", 0.1686, 0.4757, 0.8585], ["F", "8f", 0.2137, 0.1249, 0.861]], "relaxed_in": "r²SCAN+U (U = 1.7 eV on Mn)", "starting_structure": "a calculated one from the Alexandria database"}, "ground_state": {"method": "r²SCAN+U", "program": "dft", "energy_above_hull_meV_per_atom": 40, "magnetic_order": "antiferromagnetic"}, "notes_on_the_results": {"notes": ["It isn't an altermagnet, since a translation takes one spin's atoms to the other's, which makes the two spins' bands the same at every k-point. Of the orders that were searched, the best altermagnet lies 1.8 meV per Mn or Au atom higher.", "The remaining notes are on the crystal's structure and ground state.", "The crystal's relaxation began in space group P-31c with 16 atoms in the primitive cell, and didn't keep that symmetry.", "Against the structure on which the magnetic orders were first compared, the lowest one's relaxation strains the crystal by up to 5.2% and shifts atoms by up to 0.46 Å.", "The crystal has moments on Au, which has no U, and in our tests on such compounds the gap in r²SCAN+U was typically a third of HSE06's."]}}